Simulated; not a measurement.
{"formula": "Cs2KRuF6", "space_group": "Fm-3m", "property": "relaxed structure and formation energy", "method": {"name": "r²SCAN", "program": "dft", "known_error": "On oxides and halides in our tests, it missed measured formation enthalpies by 0.07 eV per atom and volumes by 1% on average. Its competing phases and elements may have used any of our builds. Put on one zero, their energies agreed within 0.13 meV per atom in nine of ten, but about one magnetic run in fifty ended in another state."}, "notes": ["A learned potential took the relaxation's first steps, and DFT finished it. No distortion of lower symmetry was looked for, except any that an order of spins or orbitals brings, so the crystal may be unstable against one.", "The hull is built from a list of measured and predicted phases of these elements, in the same method. Most of those were relaxed by a learned potential and then loosely by DFT, which in a few left the potential's cell as it was.", "In our tests the cohesive energies of 22 transition metals missed by 0.4 eV per atom on average, and a compound carries its elements' errors in proportion.", "The formation energy is relative to bcc Cs, bcc K, hcp Ru and F₂ molecules.", "Our list of phases has no other structure of this formula, so none was compared.", "The relaxed crystal is itself among the listed phases, one from the Materials Project.", "The calculation leaves out spin–orbit coupling, which is strong on Ru, and can change or remove the moments, and with them the order and any gap.", "r²SCAN can choose the wrong magnetic order, or give one to a crystal that really has none."], "caution": "Some of these results are doubtful; see the notes after them.", "structure": {"cell": {"a": 9.097}, "sites": [["Cs", "8c", 0.25, 0.25, 0.25], ["K", "4a", 0, 0, 0], ["Ru", "4b", 0.5, 0.5, 0.5], ["F", "24e", 0.2794, 0, 0]], "relaxed_in": "r²SCAN", "before_relaxation": {"source": "a calculated one from the Materials Project", "space_group": "Fm-3m", "cell": {"a": 9.088}, "sites": [["Cs", "8c", 0.25, 0.25, 0.25], ["K", "4a", 0, 0, 0], ["Ru", "4b", 0.5, 0.5, 0.5], ["F", "24e", 0.2788, 0, 0]]}}, "values": {"formation_energy_eV_per_atom": -2.662, "energy_above_hull_meV_per_atom": 0, "cohesive_energy_eV_per_atom": 4.04, "band_gap_eV": 0.8, "gap_is_direct": true, "least_direct_gap_eV": 0.8, "density_g_per_cm3": 4.59, "volume_Å3_per_atom": 18.82, "magnetic_order": "ferromagnetic", "kind_of_order_is_decided_in_this_method": false, "net_moment_μB_per_formula_unit": 1.0, "dimensions_of_bonding": 3, "is_polar": false, "nearest_neighbours_Å": {"Ru–F": 2.01, "K–F": 2.54, "Cs–F": 3.23}, "neighbours": {"Cs": "12 F at 3.23 Å [CsF₁₂ cuboctahedron]", "K": "6 F at 2.54 Å [KF₆ octahedron]", "Ru": "6 F at 2.01 Å [RuF₆ octahedron]", "F": "1 Ru at 2.01 Å, 1 K at 2.54 Å and 4 Cs at 3.23 Å"}, "shortest_distances_of_other_pairs_Å": {"Cs–K": 3.94, "Cs–Ru": 3.94}, "lowest_mixture_of_other_formulas": [{"formula": "Cs2RuF6", "space_group": "P-3m1", "share_of_atoms": 0.675, "formation_energy_eV_per_atom": -2.616, "structure_is_by_analogy": true}, {"formula": "KF", "space_group": "Fm-3m", "share_of_atoms": 0.2, "formation_energy_eV_per_atom": -2.929, "structure_is_from": "the Materials Project"}, {"formula": "CsF", "space_group": "Fm-3m", "share_of_atoms": 0.1, "formation_energy_eV_per_atom": -2.856, "structure_is_from": "the Materials Project"}, {"formula": "Ru", "share_of_atoms": 0.025}], "energy_above_that_mixture_meV_per_atom": -25}, "notes_on_the_results": {"notes": ["Another state ties with parallel spins, which are shown by convention.", "The lowest orders that were compared lie within 1 meV per magnetic atom of each other, so in this method the crystal would order only below about 10 K, if at all, unless other pairs of spins couple more strongly.", "The magnetic order is undecided, since the lowest states are too close to rank with confidence.", "A distortion to a lower symmetry strains the crystal by up to 0.9% and shifts atoms by up to 0.02 Å, which is averaged out in the structure that is given. Before that averaging, Ru has 6 F (4 at 1.99 and 2 at 2.05 Å).", "The band gap is direct, at X. Both edges of the gap belong to the minority spin.", "Without a U, the gap in r²SCAN of a compound with moments on an open d shell can be several times too narrow."]}, "run_times": {"relaxation_and_ground_state": ["r²SCAN single point, 8 runs (10 atoms, spin-polarised): from 11 s (4×4×4 k-mesh, light settings) to 40 s (8×8×8 k-mesh) on 4 vCPUs (Intel Xeon), summing to 2.5 min.", "r²SCAN relaxation (10 atoms, 6×6×6 k-mesh, spin-polarised, 4 steps): 15 s on 16 vCPUs (Intel Xeon).", "r²SCAN single point, 11 runs: from 5 s (10 atoms, 5×5×5 k-mesh, light settings) to 37 s (20 atoms, 64 k-points, spin-polarised, light settings) on 4 vCPUs (Intel Xeon), summing to 3.8 min.", "r²SCAN single point, 4 runs (spin-polarised): from 9 s (20 atoms, 96 k-points) to 2.3 min (40 atoms, 64 k-points, light settings) on 16 vCPUs (Intel Xeon), summing to 2.9 min.", "r²SCAN relaxation, 3 runs (spin-polarised): from 9 s (10 atoms, 5×5×5 k-mesh, 7 steps) to 22 s (20 atoms, 49 k-points, 5 steps) on 16 vCPUs (Intel Xeon), summing to 44 s.", "r²SCAN single point with band energies (10 atoms, 200 k-points, bands at 70 k-points, spin-polarised): 18 s on 16 vCPUs (Intel Xeon).", "r²SCAN single point with band energies (10 atoms, 200 k-points, bands at 12 k-points, spin-polarised): 20 s on 4 vCPUs (Intel Xeon).", "Together these used 94 vCPU-minutes."]}}